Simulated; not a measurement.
{"formula": "CaCuPuS3", "space_group": "Cmcm", "property": "magnetic ground state among collinear orders", "method": {"name": "r²SCAN", "program": "dft", "known_error": "On compounds of Ce, Yb and the actinides in our tests, it told rightly whether a magnet has a net moment or is an antiferromagnet in 29 of 41, and gave moments to 30 of 43 that have no magnetic order."}, "notes": ["The moments are spins alone, and a site's is that within a sphere whose radius is about 0.4 of its atom's shortest bond.", "A label such as S2 counts that element's sites, in the structure's order.", "The values with spin–orbit coupling rest on a further run, with no atom moved and the spins started along c. All the others leave it out. A small change in an actinide's spin doesn't show that the coupling matters little.", "A partly filled 5f shell has several states in r²SCAN, and a calculation can end in one that is up to 0.1 eV per atom above the lowest, with another gap and another ranking of the magnetic orders.", "The moments on plutonium are the spins alone, without the orbital moment, which opposes the spin and is usually as large or larger. The real moments on plutonium, and their order, may be quite different, or they may vanish. With five 5f electrons plutonium's real moment is about 1 μB at most, and with six it is zero, so a larger spin here doesn't mean a larger real moment.", "r²SCAN puts the filled 5f levels of plutonium too high and the empty ones too low, so the real gap may be much wider than r²SCAN's."], "caution": "Some of these results are doubtful; see the notes after them.", "structure": {"cell": {"a": 3.885, "b": 12.551, "c": 10.568}, "sites": [["Ca", "4c", 0, 0.2457, 0.25], ["Cu", "4c", 0, 0.5236, 0.25], ["Pu", "4a", 0, 0, 0], ["S", "4c", 0, 0.9149, 0.25], ["S", "8f", 0, 0.3584, 0.5826]], "relaxed_in": "r²SCAN", "starting_structure": "a calculated one from the Alexandria database"}, "values": {"magnetic_order": "ferromagnetic", "kind_of_order_is_decided_in_this_method": false, "net_moment_μB_per_formula_unit": 5.0, "magnetisation_T": 0.45, "site_moments_μB": {"Pu": 4.72, "S2": -0.04}, "with_spin_orbit": {"sizes_of_spin_moments_μB": {"Pu": 4.55}, "net_spin_moment_μB_per_formula_unit": 4.85}, "without_it_on_the_same_k_points": {"sizes_of_spin_moments_μB": {"Pu": 4.72}, "net_spin_moment_μB_per_formula_unit": 5.0}, "list_of_orders": [{"order": "parallel spins", "energy_meV_per_magnetic_atom": 0}, {"order": "spins opposed in none of the Pu–Pu pairs at 3.89 Å, none at 5.28 Å and half at 6.56 Å", "energy_meV_per_magnetic_atom": 0.7}, {"order": "spins opposed in none of the Pu–Pu pairs at 3.89 Å, half at 5.28 Å and 3/4 at 6.56 Å", "energy_meV_per_magnetic_atom": 5.0}, {"order": "spins opposed in half of the Pu–Pu pairs at 3.89 Å, none at 5.28 Å and 5/8 at 6.56 Å", "energy_meV_per_magnetic_atom": 8.8}, {"order": "spins opposed in all of the Pu–Pu pairs at 3.89 Å, none at 5.28 Å and 3/4 at 6.56 Å", "energy_meV_per_magnetic_atom": 16.4}]}, "ground_state": {"method": "r²SCAN", "program": "dft", "energy_above_hull_meV_per_atom": 32}, "notes_on_the_results": {"notes": ["A run with spin–orbit coupling can settle in several states, so it was started both afresh and from the saved density of a run without the coupling. The start from the density gives the values with the coupling, since it ended 23 meV per Pu atom below the fresh start, which had a gap of 0.41 eV. These starts can't rule out a still lower state. Each run that read the density was on the DFT code, and its time includes a repeat of the run that saved it.", "By their coarse meshes of k-points, the list's energies can be several meV off.", "The magnetic order is undecided, since the lowest states are too close to rank with confidence. One of them has opposed spins and no net moment, and the values are for another.", "This is the lowest state found from ten collinear starts. The list's distances and energies, per Pu, are from rougher runs with fewer k-points, on the structure relaxed from parallel spins. With the full k-points, and relaxed only where that promised a gain, the best other state lies 0.8 meV per Pu higher. The list leaves out further states, from +20 up."]}}